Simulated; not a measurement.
{"formula": "SmCoGa4", "space_group": "Cmcm", "property": "electric field gradients and quadrupole couplings", "method": {"name": "r²SCAN", "program": "our DFT code", "known_error": "In our tests on 74 crystals, 83 quadrupole couplings of various elements lay typically 10% from the measured ones, and within 25% four times in five, though small ones can be far off."}, "notes": ["The gradients are for atoms at rest. Vzz is the tensor's principal value of largest size. A coupling is the size of eQVzz/h, for the isotope's tabulated quadrupole moment Q (Stone, IAEA, INDC(NDS)-0833, 2021). A site's number counts its element's sites in the structure's order.", "In our tests on five metals of lanthanides with 4f in the core, each relaxed in both codes, our DFT code's and VASP's gradients at atoms other than the lanthanide and Pt differed by up to a quarter, and small ones and their asymmetries by more.", "Any hyperfine field from the 4f moments of Sm is left out.", "The remaining notes are on the crystal's structure and ground state.", "Sm is calculated as trivalent, with its 4f electrons held in the core, so their moment and levels are left out. Its PAW file is pslibrary's, regenerated with an added f projector that was set by agreement with VASP.", "r²SCAN puts the magnetic metals Cr, Fe and Co too low in energy beside many of their compounds, so one that has been made can seem unstable, most of all where that element is among its competing phases."], "caution": "Some of these results are doubtful; see the notes after them.", "structure": {"cell": {"a": 4.093, "b": 15.63, "c": 6.424}, "sites": [["Sm", "4c", 0, 0.3837, 0.25], ["Co", "4c", 0, 0.7229, 0.25], ["Ga", "4a", 0, 0, 0], ["Ga", "4c", 0, 0.5761, 0.25], ["Ga", "8f", 0, 0.1905, 0.052]], "relaxed_in": "r²SCAN", "starting_structure": "a measured one from the Crystallography Open Database"}, "values": {"sites": {"Sm": {"Vzz_1e21_V_per_m2": null}, "Co": {"Vzz_1e21_V_per_m2": 1.76, "asymmetry": 0.65, "isotope": "59Co", "quadrupole_coupling_size_MHz": 17.8, "highest_NQR_line_MHz": 3.66}, "Ga1": {"Vzz_1e21_V_per_m2": 5.45, "asymmetry": 0.82, "Vzz_axis": "at 47° to its shortest bond (to Ga)", "isotope": "69Ga", "quadrupole_coupling_size_MHz": 22.5, "highest_NQR_line_MHz": 12.4}, "Ga2": {"Vzz_1e21_V_per_m2": -11.8, "asymmetry": 0.38, "Vzz_axis": "along b (towards a neighbouring Co)", "isotope": "69Ga", "quadrupole_coupling_size_MHz": 48.6, "highest_NQR_line_MHz": 24.9}, "Ga3": {"Vzz_1e21_V_per_m2": 8.03, "asymmetry": 0.49, "Vzz_axis": "along b", "isotope": "69Ga", "quadrupole_coupling_size_MHz": 33.2, "highest_NQR_line_MHz": 17.3}}}, "ground_state": {"method": "r²SCAN", "program": "our DFT code", "energy_above_hull_meV_per_atom": 12, "magnetic_order_without_4f_moments": "none"}, "notes_on_the_results": {"notes": ["In 10²¹ V/m², Vzz comes out as +7.45 (asymmetry 0.51) at Sm. That isn't given as a value, since the 4f electrons are frozen as a round shell, which leaves out their own gradient.", "By Löwdin's projections, Ga1's p orbital along the axis of Vzz holds 0.59 electrons, and the two across it 0.71 each on average; Ga2's p orbital along the axis of Vzz holds 0.80 electrons, and the two across it 0.62 each on average; Ga3's p orbital along the axis of Vzz holds 0.66 electrons, and the two across it 0.78 each on average. These counts move charge from anions to cations, so they compare only between sites with like neighbours, and to about 0.03 electron. In our tests an imbalance of under 0.2 electron followed the gradient poorly.", "At Co, a coarser mesh of k-points may change the gradient by up to a quarter, or by 0.04 × 10²¹ V/m² where it is small.", "Where the asymmetry is near 1, Vzz's sign and axis say little."]}, "run_times": {"this_property": ["Our DFT code, r²SCAN single point with electric field gradients, 2 runs (12 atoms): 13 s (480 k-points) and 25 s (960 k-points) on 16 vCPUs (AMD EPYC).", "Our DFT code, r²SCAN single point (12 atoms, 480 k-points): 22 s on 16 vCPUs (AMD EPYC).", "Together these used 16 vCPU-minutes."]}}